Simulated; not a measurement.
{"subject": "A step of wet etching: the Ti–O bond of Ti(OH)₃–OTi(OH)₃, attacked in water by H₂SO₄, with 3 further water molecules", "context": "The cluster is a free molecule that stands for one site of TiO₂, with no lattice to hold it. A metal starts with at most four neighbours here, fewer than it has in many solids, and so may react far more easily than its film. Its levels include its uptake of water, which is taken to be fast, so they aren't like for like with a nonmetal's. It can take up only the case's own few waters, which it shares with any second metal, so it may still have too few. The etchant is met in hot sulfuric acid. Clusters and etchants are crossed systematically, so this needn't be a workable etch, and one step's rate isn't a film's etch rate.", "cluster_smiles": "[OH][Ti]([OH])([OH])[O:2][Ti:1]([OH])([OH])[OH]", "etchant_smiles": "[OH:3]S(O)(=O)=O", "numbered_atoms": "1 is the centre, 2 leaves it, and 3 or an atom like it attacks. Protons on N, O, S and halogens are free to move, so the names are of the starting forms.", "total_charge": 0, "method": {"search": "A learned potential (OrbMol-v2), with a correction for the solvent that we fitted to DFT, searched at random for the complexes, intermediates and saddles, with protons passing directly or by way of the other molecules. It kept only paths on which the named etchant breaks the named bond, though a water may bind the centre too, and which leave the cluster's other bonds whole. So an attack by another of the molecules, on another bond or on a capping group may be faster. It also left out structures with a further bridge to a metal, which can be much lower. Most of that search ran on a quicker network that we taught to copy the potential, which then refined the lowest. A second search tried more of the waters on each metal, and other ways of sharing them and their protons, at the minima and saddles of the likelier paths, and a third did so again at those that then seemed to decide the barrier. DFT converged those that seemed clearly lower, and ωB97M-V chose among them. B3LYP-D4 binds each of a metal's ligands about 10 kJ/mol more weakly than ωB97M-V. That, and its liking for H₃O⁺, were then allowed for in choosing those forms, the paths and the side wells. All structures are closed shells, so no path by way of radicals, or of the solid's own electrons and holes, was searched.", "structures_and_vibrations": "B3LYP-D4 in PySCF, in a C-PCM continuum of water with SMD's radii (but at least 2 Å for metals), then converged the lowest candidates, followed each saddle downhill to both its ends by relaxations in short steps, and gave the vibrations, by differences of its forces. Its basis is def2-SVP on H to F, and def2-TZVP on heavier atoms without the main groups' f functions, with diffuse functions on N, chalcogens and halogens. Every structure, vibration and energy here is from DFT or beyond. ", "energies": "Final energies are single points by PySCF, in the def2-TZVPD basis with density fitting, in SMD's continuum of water at 25 °C, with SMD18's radii for Br and I and at least 2 Å for each metal. Elements past Kr have def2's scalar-relativistic core potentials, and there is no other relativity, no spin–orbit coupling and no counterpoise correction. The second continuum is C-PCM, with 1.2 times the van der Waals radii (1.32 Å for H, and at least 2.4 Å for metals) and no surface tensions. The values in a vacuum are on the same structures. There most ions with two or more negative charges don't bind their last electrons, which only the basis holds in. CCSD(T) is a composite estimate of its basis limit in a vacuum, with ωB97M-V's solvation energy added: Hartree–Fock in quadruple zeta, MP2's correlation extrapolated from triple and quadruple zeta (both by PySCF), and Psi4's DLPNO-CCSD(T) less its local MP2 in triple zeta, with its normal cut-offs, but for a tight one on pairs and looser ones on triples. The bases are jun-cc-pV(n+d)Z for H, B to F and Al to Cl, cc-pwCVnZ for the d block, and aug-cc-pwCVnZ less its highest diffuse shell for the heavier p block, with core potentials from Cu on. The d block's outer cores and the heavier p block's d shells are correlated, and other cores are frozen. On 14 small reactions of ours, the local approximation was 0.014 eV (0.6% of their mean size) from canonical CCSD(T) on average, and at most 0.04 eV (3%), and bound every complex a little too weakly.", "charges_and_bond_orders": "Charges, Wiberg's bond orders (both in intrinsic atomic orbitals) and frontier levels are ωB97M-V's in SMD. Atoms are numbered by their lines in that point's own structure, and angles are in degrees.", "free_energies": "A free energy adds to each method's energy the zero-point and thermal terms of a rigid rotor and harmonic oscillator, with Grimme's free-rotor entropy for soft modes, at 1 mol/L. Each state is the lowest arrangement that was found for it, with no symmetry number or entropy of conformers, so values are for one bond. Changes of conformer and of hydrogen bonds, the moves of protons away from an intermediate's centre or within the reactants' and products' complexes, and a metal's uptake of water are all taken to be fast.", "barriers_and_rates": "The barrier is the largest rise in free energy along the path, from the separate reactants, their complex, or any intermediate that is reached before that rise's top. B3LYP-D4, with estimated thermal terms, judges which minima off the path are so reached. But where such a minimum seemed deep enough to raise the barrier, and its way in lay within about 30 kJ/mol of that top, ωB97M-V at 25 °C settles it for all methods. Every method's barrier is along the path that is lowest by ωB97M-V, which needn't be its own lowest. Rates are Eyring's, with no tunnelling or recrossing. The continuum is that of pure water at 25 °C at every temperature, which is a rough stand-in for a hot or concentrated bath, and its own entropy is counted in the energy. Bringing molecules together costs a gas's entropy here, so a barrier from the separate reactants probably grows too fast with temperature, by roughly 15 kJ/mol in 100 K, and these rates give no reliable activation energy."}, "known_errors": "These calculations missed their check against measurements, in every method. On 31 measured rates of molecules in water, ωB97M-V's barriers are 13 kJ/mol (17%) off on average, which is over a hundredfold in rate. It orders 49 of 53 clearly different pairs of molecules' rates rightly, but its differences are about as far off as the measured ones are large. Against 19 etch rates of Si, Ge and their compounds, each taken as one site's barrier, it's 27 kJ/mol (30%) off, and orders only 16 of 21 clear pairs rightly, so it doesn't predict selectivities. Its 22 activation energies are 30 kJ/mol (51%) too low on average. No molecule tested an oxidation, fluoride's attack on Si, or any bond of Si or Ge but Si–O, and nothing tested HfO₂, ZrO₂, a low-k film or any III–V compound but AlN. For metals, ωB97M-V's barriers are 15 kJ/mol (29%) too low on average for eight exchanges on dissolved Al and Ga. Against nine etch rates of metals' oxides they are 44 (54%) too low, and order only 8 of 14 clear pairs rightly. In our own tests, three new searches in place of the one, with an earlier and less thorough way of following them up, moved 102 barriers by 4 kJ/mol (6%) on average, 13 of them by over 10, and by at most 26. Converging and vibrating the structures again in a triple-zeta basis on every atom moved 21 smaller cases' barriers by 1.2 kJ/mol (1.4%) on average, and by at most 4. The forces leave out the grid's response. Adding it, on a finer grid, moved 34 structures' free energies by 0.3 kJ/mol on average (0.4% of a typical barrier), and by at most 3.", "separate_reactants": {"about": "The zero of every level is the cluster alone at 1 mol/L, and the etchant together with its waters at 1 mol/L, each in the continuum. That leaves out the coming together of HSO₄⁻ and H₃O⁺ from a dilute bath, whose free energy is +21 kJ/mol by ωB97M-V at 1 mol/L, from three waters round each. Its metal has taken up no more water there, so the other levels include any that it then binds.", "cluster": {"centre": "Ti6", "centre's_charge": 1.53, "centre's_neighbours": [{"atoms": "Ti6–O5", "group": "O(Ti), which leaves", "length_ang": 1.803, "bond_order": 0.99, "charge": -0.75, "hydrogen_bonds_accepted": 0}, {"atoms": "Ti6–O7", "group": "OH", "length_ang": 1.813, "bond_order": 0.99, "charge": -0.79, "hydrogen_bonds_accepted": 0, "angle_from_the_leaving_atom": 113}, {"atoms": "Ti6–O8", "group": "OH", "length_ang": 1.843, "bond_order": 0.87, "charge": -0.8, "hydrogen_bonds_accepted": 1, "angle_from_the_leaving_atom": 102}, {"atoms": "Ti6–O9", "group": "OH", "length_ang": 1.822, "bond_order": 0.96, "charge": -0.8, "hydrogen_bonds_accepted": 0, "angle_from_the_leaving_atom": 112}], "highest_filled_eV": -11.124, "lowest_empty_eV": 0.459}, "etchant_with_its_waters": {"molecules": "HSO₄⁻ + H₃O⁺ + 2 H₂O", "highest_filled_eV": -10.471, "imaginary_modes_counted_as_real_per_cm": ["7i"]}}, "mechanism": "binding first: the metal takes a new group, beside its waters or in place of one, and the bond breaks afterwards", "lowest_path_found": [{"point": "the reactants' complex", "molecules": "Ti₂H₁₄O₁₀²⁺ + SO₄²⁻", "free_energy_at_25_C_kJ_per_mol": {"ωB97M-V": -45.6, "PBE0-D3(BJ)": -29.0, "r²SCAN-D4": -36.1, "LC-ωPBE-D3(BJ)": -46.9, "ωB97M-V in C-PCM": -42.2}, "energy_without_thermal_terms_by_ωB97M-V_kJ_per_mol": -143.1, "centre": "Ti6", "centre's_charge": 1.47, "centre's_neighbours": [{"atoms": "Ti6–O5", "group": "O(Ti), which leaves", "length_ang": 1.774, "bond_order": 1.19, "charge": -0.7, "hydrogen_bonds_accepted": 0}, {"atoms": "Ti6–O1", "group": "OH₂", "length_ang": 2.22, "bond_order": 0.25, "charge": -0.71, "hydrogen_bonds_accepted": 0, "angle_from_the_leaving_atom": 170}, {"atoms": "Ti6–O7", "group": "OH", "length_ang": 1.832, "bond_order": 0.99, "charge": -0.77, "hydrogen_bonds_accepted": 0, "angle_from_the_leaving_atom": 102}, {"atoms": "Ti6–O8", "group": "OH", "length_ang": 1.897, "bond_order": 0.77, "charge": -0.8, "hydrogen_bonds_accepted": 1, "angle_from_the_leaving_atom": 94}, {"atoms": "Ti6–O9", "group": "OH₂", "length_ang": 2.124, "bond_order": 0.34, "charge": -0.71, "hydrogen_bonds_accepted": 0, "angle_from_the_leaving_atom": 91}, {"atoms": "Ti6–O16", "group": "OH₂", "length_ang": 2.159, "bond_order": 0.31, "charge": -0.72, "hydrogen_bonds_accepted": 0, "angle_from_the_leaving_atom": 96}]}, {"point": "held point 1", "what": "No lower saddle was found for this part, in which Ti6–O10 forms. In its place this is the structure relaxed with Ti6–O10 held apart, from which DFT falls to the bonded side when it's let go.", "force_left_on_that_bond_eV_per_ang": 0.12, "free_energy_at_25_C_kJ_per_mol": {"ωB97M-V": -30.0, "PBE0-D3(BJ)": -11.8, "r²SCAN-D4": -19.0, "LC-ωPBE-D3(BJ)": -29.3, "ωB97M-V in C-PCM": -30.3}, "energy_without_thermal_terms_by_ωB97M-V_kJ_per_mol": -124.3, "centre": "Ti6", "centre's_charge": 1.43, "centre's_neighbours": [{"atoms": "Ti6–O5", "group": "O(Ti), which leaves", "length_ang": 1.87, "bond_order": 0.77, "charge": -0.69, "hydrogen_bonds_accepted": 0}, {"atoms": "Ti6–O7", "group": "OH₂", "length_ang": 2.108, "bond_order": 0.36, "charge": -0.7, "hydrogen_bonds_accepted": 0, "angle_from_the_leaving_atom": 89}, {"atoms": "Ti6–O8", "group": "O", "length_ang": 1.632, "bond_order": 1.99, "charge": -0.63, "hydrogen_bonds_accepted": 0, "angle_from_the_leaving_atom": 108}, {"atoms": "Ti6–O9", "group": "OH₂", "length_ang": 2.113, "bond_order": 0.35, "charge": -0.72, "hydrogen_bonds_accepted": 0, "angle_from_the_leaving_atom": 149}, {"atoms": "Ti6–O10", "group": "O(S)", "length_ang": 3.636, "bond_order": 0, "charge": -1.0, "hydrogen_bonds_accepted": 2, "angle_from_the_leaving_atom": 79}, {"atoms": "Ti6–O16", "group": "OH₂", "length_ang": 2.083, "bond_order": 0.38, "charge": -0.7, "hydrogen_bonds_accepted": 0, "angle_from_the_leaving_atom": 89}]}, {"point": "intermediate 1", "what": "an intermediate with the bond whole, and a new group other than water on the metal", "molecules": "Ti₂H₁₂SO₁₃ + H₂O", "free_energy_at_25_C_kJ_per_mol": {"ωB97M-V": -63.0, "PBE0-D3(BJ)": -41.2, "r²SCAN-D4": -50.3, "LC-ωPBE-D3(BJ)": -60.2, "ωB97M-V in C-PCM": -70.4}, "energy_without_thermal_terms_by_ωB97M-V_kJ_per_mol": -155.5, "centre": "Ti6", "centre's_charge": 1.41, "centre's_neighbours": [{"atoms": "Ti6–O5", "group": "O(Ti), which leaves", "length_ang": 1.911, "bond_order": 0.68, "charge": -0.69, "hydrogen_bonds_accepted": 0}, {"atoms": "Ti6–O7", "group": "OH₂", "length_ang": 2.106, "bond_order": 0.34, "charge": -0.73, "hydrogen_bonds_accepted": 0, "angle_from_the_leaving_atom": 144}, {"atoms": "Ti6–O8", "group": "O", "length_ang": 1.639, "bond_order": 1.94, "charge": -0.67, "hydrogen_bonds_accepted": 0, "angle_from_the_leaving_atom": 108}, {"atoms": "Ti6–O12", "group": "O(S)", "length_ang": 1.98, "bond_order": 0.55, "charge": -0.93, "hydrogen_bonds_accepted": 0, "angle_from_the_leaving_atom": 92}, {"atoms": "Ti6–O17", "group": "OH₂", "length_ang": 2.122, "bond_order": 0.34, "charge": -0.72, "hydrogen_bonds_accepted": 0, "angle_from_the_leaving_atom": 84}]}, {"point": "saddle 1", "what": "Between the two ends of its descents, H31 moves from O17 to O5.", "unstable_mode_per_cm": "736i", "that_mode_mostly_changes": ["O5–H31", "O17–H31"], "free_energy_at_25_C_kJ_per_mol": {"ωB97M-V": -30.4, "PBE0-D3(BJ)": -24.2, "r²SCAN-D4": -34.9, "LC-ωPBE-D3(BJ)": -30.7, "ωB97M-V in C-PCM": -40.2}, "energy_without_thermal_terms_by_ωB97M-V_kJ_per_mol": -103.4, "centre": "Ti6", "centre's_charge": 1.48, "centre's_neighbours": [{"atoms": "Ti6–O5", "group": "O(Ti), which leaves", "length_ang": 1.959, "bond_order": 0.61, "charge": -0.78, "hydrogen_bonds_accepted": 1}, {"atoms": "Ti6–O7", "group": "OH", "length_ang": 1.808, "bond_order": 1.07, "charge": -0.72, "hydrogen_bonds_accepted": 0, "angle_from_the_leaving_atom": 98}, {"atoms": "Ti6–O8", "group": "OH", "length_ang": 1.812, "bond_order": 1.06, "charge": -0.73, "hydrogen_bonds_accepted": 0, "angle_from_the_leaving_atom": 97}, {"atoms": "Ti6–O9", "group": "OH₂", "length_ang": 2.217, "bond_order": 0.27, "charge": -0.73, "hydrogen_bonds_accepted": 0, "angle_from_the_leaving_atom": 87}, {"atoms": "Ti6–O10", "group": "O(S)", "length_ang": 2.007, "bond_order": 0.48, "charge": -0.94, "hydrogen_bonds_accepted": 0, "angle_from_the_leaving_atom": 89}, {"atoms": "Ti6–O16", "group": "OH₂", "length_ang": 2.125, "bond_order": 0.35, "charge": -0.71, "hydrogen_bonds_accepted": 0, "angle_from_the_leaving_atom": 166}], "other_changing_bonds": [{"atoms": "O5–H31", "length_ang": 1.255, "bond_order": 0.36}, {"atoms": "O17–H31", "length_ang": 1.172, "bond_order": 0.45}]}, {"point": "intermediate 2", "what": "an intermediate with the bond whole, and a new group other than water on the metal", "molecules": "Ti₂H₁₂SO₁₃ + H₂O", "free_energy_at_25_C_kJ_per_mol": {"ωB97M-V": -49.8, "PBE0-D3(BJ)": -27.8, "r²SCAN-D4": -35.3, "LC-ωPBE-D3(BJ)": -48.9, "ωB97M-V in C-PCM": -55.0}, "energy_without_thermal_terms_by_ωB97M-V_kJ_per_mol": -138.6, "centre": "Ti6", "centre's_charge": 1.43, "centre's_neighbours": [{"atoms": "Ti6–O5", "group": "OH(Ti), which leaves", "length_ang": 1.97, "bond_order": 0.56, "charge": -0.8, "hydrogen_bonds_accepted": 0}, {"atoms": "Ti6–O8", "group": "O", "length_ang": 1.633, "bond_order": 1.98, "charge": -0.64, "hydrogen_bonds_accepted": 0, "angle_from_the_leaving_atom": 106}, {"atoms": "Ti6–O9", "group": "OH₂", "length_ang": 2.085, "bond_order": 0.37, "charge": -0.73, "hydrogen_bonds_accepted": 0, "angle_from_the_leaving_atom": 85}, {"atoms": "Ti6–O12", "group": "O(S)", "length_ang": 1.971, "bond_order": 0.57, "charge": -0.92, "hydrogen_bonds_accepted": 0, "angle_from_the_leaving_atom": 91}, {"atoms": "Ti6–O16", "group": "OH₂", "length_ang": 2.115, "bond_order": 0.34, "charge": -0.71, "hydrogen_bonds_accepted": 0, "angle_from_the_leaving_atom": 149}], "imaginary_modes_counted_as_real_per_cm": ["8i"]}, {"point": "saddle 2", "what": "Between the two ends of its descents, Ti6–O5 breaks.", "unstable_mode_per_cm": "34i", "that_mode_mostly_changes": ["O5–Ti6"], "free_energy_at_25_C_kJ_per_mol": {"ωB97M-V": -25.0, "PBE0-D3(BJ)": -0.1, "r²SCAN-D4": -13.8, "LC-ωPBE-D3(BJ)": -21.5, "ωB97M-V in C-PCM": -30.7}, "energy_without_thermal_terms_by_ωB97M-V_kJ_per_mol": -127.6, "centre": "Ti6", "centre's_charge": 1.41, "centre's_neighbours": [{"atoms": "Ti6–O5", "group": "OH(Ti), which leaves", "length_ang": 3.049, "bond_order": 0.04, "charge": -0.77, "hydrogen_bonds_accepted": 1}, {"atoms": "Ti6–O7", "group": "OH", "length_ang": 1.919, "bond_order": 0.69, "charge": -0.8, "hydrogen_bonds_accepted": 2, "angle_from_the_leaving_atom": 80}, {"atoms": "Ti6–O8", "group": "O", "length_ang": 1.633, "bond_order": 1.99, "charge": -0.64, "hydrogen_bonds_accepted": 0, "angle_from_the_leaving_atom": 166}, {"atoms": "Ti6–O10", "group": "O(S)", "length_ang": 1.976, "bond_order": 0.55, "charge": -0.93, "hydrogen_bonds_accepted": 0, "angle_from_the_leaving_atom": 84}, {"atoms": "Ti6–O15", "group": "OH₂", "length_ang": 2.155, "bond_order": 0.31, "charge": -0.72, "hydrogen_bonds_accepted": 0, "angle_from_the_leaving_atom": 74}, {"atoms": "Ti6–O16", "group": "OH₂", "length_ang": 2.117, "bond_order": 0.34, "charge": -0.7, "hydrogen_bonds_accepted": 0, "angle_from_the_leaving_atom": 59}]}, {"point": "the products' complex", "molecules": "TiH₅SO₈⁻ + TiH₉O₆⁺", "free_energy_at_25_C_kJ_per_mol": {"ωB97M-V": -32.0, "PBE0-D3(BJ)": -12.1, "r²SCAN-D4": -22.1, "LC-ωPBE-D3(BJ)": -30.6, "ωB97M-V in C-PCM": -31.4}, "energy_without_thermal_terms_by_ωB97M-V_kJ_per_mol": -125.7, "centre": "Ti6", "centre's_charge": 1.42, "centre's_neighbours": [{"atoms": "Ti6–O5", "group": "OH(Ti), which leaves", "length_ang": 3.656, "bond_order": 0, "charge": -0.76, "hydrogen_bonds_accepted": 1}, {"atoms": "Ti6–O7", "group": "OH", "length_ang": 1.907, "bond_order": 0.7, "charge": -0.82, "hydrogen_bonds_accepted": 2}, {"atoms": "Ti6–O8", "group": "O", "length_ang": 1.636, "bond_order": 1.97, "charge": -0.65, "hydrogen_bonds_accepted": 0}, {"atoms": "Ti6–O10", "group": "O(S)", "length_ang": 1.994, "bond_order": 0.51, "charge": -0.95, "hydrogen_bonds_accepted": 0}, {"atoms": "Ti6–O15", "group": "OH₂", "length_ang": 2.145, "bond_order": 0.33, "charge": -0.71, "hydrogen_bonds_accepted": 0}, {"atoms": "Ti6–O16", "group": "OH₂", "length_ang": 2.087, "bond_order": 0.38, "charge": -0.71, "hydrogen_bonds_accepted": 0}], "imaginary_modes_counted_as_real_per_cm": ["60i"]}], "barrier": {"at_25_C_kJ_per_mol": {"ωB97M-V": 38.0, "PBE0-D3(BJ)": 41.1, "r²SCAN-D4": 36.5, "LC-ωPBE-D3(BJ)": 38.7, "ωB97M-V in C-PCM": 39.7}, "range_over_the_methods_kJ_per_mol": 4.6, "that_range_as_percent_of_ωB97M-V's_barrier": 12, "by_ωB97M-V_it_runs": "from intermediate 1 to saddle 2", "its_parts_by_ωB97M-V_kJ_per_mol": {"energy_in_a_vacuum": 12.1, "the_continuum": 15.7, "zero_point_energy": 4.4, "thermal_enthalpy": -5.3, "minus_T_times_entropy": 11.0}, "the_same_rise_by_the_structures'_B3LYP-D4_kJ_per_mol": 43.6}, "rates": [{"celsius": 25, "barrier_by_ωB97M-V_kJ_per_mol": 38.0, "log10_of_the_rate_per_second_with_1_mol_per_L_of_etchant_with_its_parts_together": {"ωB97M-V": 6.1, "PBE0-D3(BJ)": 5.6, "r²SCAN-D4": 6.4, "LC-ωPBE-D3(BJ)": 6.0, "ωB97M-V in C-PCM": 5.8}}, {"celsius": 80, "barrier_by_ωB97M-V_kJ_per_mol": 39.8, "log10_of_the_rate_per_second_with_1_mol_per_L_of_etchant_with_its_parts_together": {"ωB97M-V": 7.0, "PBE0-D3(BJ)": 6.5, "r²SCAN-D4": 7.2, "LC-ωPBE-D3(BJ)": 6.9, "ωB97M-V in C-PCM": 6.7}}, {"celsius": 160, "barrier_by_ωB97M-V_kJ_per_mol": 42.7, "log10_of_the_rate_per_second_with_1_mol_per_L_of_etchant_with_its_parts_together": {"ωB97M-V": 7.8, "PBE0-D3(BJ)": 7.4, "r²SCAN-D4": 8.0, "LC-ωPBE-D3(BJ)": 7.7, "ωB97M-V in C-PCM": 7.6}}], "net_reaction": {"about": "That bond's reaction with the neutral reagent, between separate molecules in the continuum with no explicit water, each at 1 mol/L but for water, which is pure. Against eight measured equilibria, ωB97M-V's net reactions are 28 kJ/mol (109%) too favourable for the four in which HF replaces a borate's OH, and 6 (47%) off on average for the rest.", "smiles": "O=S(=O)(O)O + [OH][Ti]([OH])([OH])[O][Ti]([OH])([OH])[OH] >> O=S(=O)(O)[O][Ti]([OH])([OH])[OH] + [OH][Ti]([OH])([OH])[OH]", "free_energy_at_25_C_kJ_per_mol": {"ωB97M-V": -11.0, "PBE0-D3(BJ)": -8.4, "r²SCAN-D4": -6.3, "LC-ωPBE-D3(BJ)": -13.7, "CCSD(T)": 1.2, "ωB97M-V in C-PCM": -4.3}, "energy_without_thermal_terms_by_ωB97M-V_kJ_per_mol": -0.9}, "other_saddles_or_held_points": {"about": "These are the structures' own B3LYP-D4 energies, with no thermal terms, above the reactants' complex. None is on the paths above.", "list": [{"between": ["intermediate 1", "an intermediate with the bond whole, and a new group other than water on the metal"], "is_a_saddle": true, "energy_kJ_per_mol": 29.8, "changing_bonds_ang": ["O–H 1.19", "O–H 1.23"]}, {"between": ["the products' complex", "intermediate 1"], "is_a_saddle": false, "energy_kJ_per_mol": 49.8, "changing_bonds_ang": ["O–Ti 4.84"]}, {"between": ["the reactants' complex", "intermediate 2"], "is_a_saddle": true, "energy_kJ_per_mol": 67.2, "changing_bonds_ang": ["Ti–O 3.05"]}, {"between": ["the reactants' complex", "an intermediate with the bond whole, and a new group other than water on the metal"], "is_a_saddle": true, "energy_kJ_per_mol": 83.4, "changing_bonds_ang": ["Ti–O 3.41"]}, {"between": ["intermediate 2", "an intermediate with the bond whole, and a new group other than water on the metal"], "is_a_saddle": true, "energy_kJ_per_mol": 83.8, "changing_bonds_ang": ["O–H 1.20", "O–H 1.22"]}]}, "starts_in_the_search": 10057, "series": ["M(OH)₃–OM(OH)₃, in which what changes is the element M", "Ti(OH)₃–OTi(OH)₃ with each etchant"], "structures_ang": {"the separate cluster": ["O -1.790 0.089 1.139", "Ti -1.067 1.429 0.166", "O -0.587 2.858 1.194", "O -2.197 2.038 -1.131", "O 0.405 0.627 -0.563", "Ti 1.207 -0.985 -0.468", "O 2.856 -0.917 0.282", "O 0.030 -1.947 0.574", "O 1.415 -1.752 -2.107", "H -1.312 -0.775 1.121", "H -0.229 2.789 2.094", "H -2.827 1.477 -1.610", "H 3.134 -0.312 0.989", "H 0.258 -2.747 1.076", "H 0.703 -1.872 -2.757"], "the reactants' complex": ["O -3.032 1.620 0.264", "Ti 1.618 -0.617 -1.550", "O 1.452 -2.444 -0.584", "O 2.316 -1.092 -2.953", "O -0.265 -0.539 -1.613", "Ti -1.555 0.466 -0.928", "O -2.993 -0.008 -1.959", "O -0.930 2.058 -1.749", "O -1.970 -1.014 0.538", "O 2.298 -1.222 2.295", "S 0.887 -1.420 2.736", "O 0.223 -0.099 2.911", "O 0.157 -2.151 1.628", "O 0.838 -2.202 3.970", "O 1.621 1.473 -1.830", "O -0.405 1.213 0.739", "O 2.942 -0.207 0.000", "H -3.769 2.052 -0.195", "H 0.972 -2.406 0.310", "H 2.242 -2.997 -0.478", "H -3.899 0.324 -1.864", "H -1.229 2.922 -1.426", "H -2.609 -0.788 1.232", "H -2.655 2.280 0.868", "H -1.184 -1.444 0.991", "H 0.685 1.858 -1.858", "H 2.108 1.824 -2.593", "H -0.167 0.688 1.562", "H 0.374 1.737 0.500", "H 3.236 0.711 0.120", "H 2.693 -0.575 0.915"], "held point 1": ["O 2.809 -2.025 -0.043", "Ti 2.009 -0.362 0.042", "O 1.209 1.482 0.886", "O 0.633 -1.109 1.519", "O 0.775 -0.488 -1.223", "Ti -0.880 -0.466 -2.093", "O -1.500 -2.063 -0.866", "O -0.641 -0.974 -3.625", "O -2.963 -0.121 -2.024", "O -1.953 -0.573 1.380", "S -2.501 0.823 1.270", "O -3.652 0.801 0.326", "O -2.892 1.323 2.585", "O -1.428 1.695 0.672", "O 3.270 0.698 -0.788", "O -0.890 1.609 -1.918", "O 3.165 -0.129 1.968", "H -3.315 0.244 -1.149", "H 0.213 1.545 0.890", "H -0.329 -0.841 1.503", "H -0.808 -2.715 -0.659", "H 4.062 -0.500 1.981", "H -3.520 -0.885 -2.249", "H 3.720 -2.179 0.250", "H -1.774 -1.669 0.008", "H 1.526 2.273 0.423", "H 4.105 0.928 -0.351", "H -1.510 2.107 -2.477", "H -1.124 1.815 -0.963", "H 3.249 0.783 2.290", "H 0.935 -1.027 2.437"], "intermediate 1": ["O -3.453 -2.805 1.491", "Ti 1.518 1.294 -0.915", "O 0.224 2.778 0.032", "O 1.476 0.436 1.087", "O 0.050 0.433 -1.337", "Ti -0.931 -1.201 -1.192", "O -1.261 -2.883 0.032", "O -1.688 -1.467 -2.621", "O 1.863 2.370 -2.359", "O -0.953 -0.140 1.975", "S -2.184 0.361 1.328", "O -2.294 -0.344 -0.039", "O -3.382 -0.018 2.083", "O -2.105 1.807 1.074", "O 2.730 -0.128 -1.258", "O 3.088 2.531 0.057", "O 0.976 -2.103 -1.419", "H 1.222 -2.872 -0.880", "H 0.623 3.356 0.701", "H 1.998 0.811 1.812", "H -1.094 -3.776 -0.309", "H -3.397 -3.335 2.301", "H 1.276 2.372 -3.132", "H -3.549 -1.876 1.796", "H -2.104 -2.913 0.585", "H -0.621 2.434 0.424", "H 3.330 -0.036 -2.014", "H 3.058 2.733 1.007", "H 3.283 3.372 -0.387", "H 1.738 -1.443 -1.373", "H 0.565 0.254 1.451"], "saddle 1": ["O 2.562 -1.905 1.121", "Ti 0.911 -2.558 0.646", "O -0.190 -2.327 2.047", "O 0.955 -4.266 0.046", "O 0.252 -1.431 -0.667", "Ti 0.642 0.430 -1.140", "O 2.369 0.222 -1.634", "O -0.154 0.401 -2.768", "O 1.462 0.663 0.906", "O -1.045 0.969 -0.195", "S -1.865 0.800 1.074", "O -2.910 -0.202 0.788", "O -2.431 2.108 1.409", "O -0.950 0.317 2.138", "O -0.585 4.005 0.470", "O 0.910 2.538 -1.151", "O -2.092 -1.905 -1.048", "H 2.098 -0.055 1.113", "H -0.554 -1.418 2.200", "H 0.439 -5.010 0.398", "H -2.521 -1.281 -0.382", "H -1.110 0.477 -2.918", "H 0.735 0.577 1.568", "H 3.390 -2.208 0.715", "H 3.180 0.282 -1.105", "H -1.035 4.727 0.004", "H -1.305 3.431 0.817", "H 1.824 2.846 -1.049", "H 0.340 3.099 -0.539", "H -2.380 -1.618 -1.932", "H -0.943 -1.705 -0.932"], "intermediate 2": ["O 2.361 -0.342 -1.306", "Ti 1.808 1.246 -0.465", "O 0.769 2.759 0.751", "O 1.137 -0.013 1.150", "O -0.150 0.924 -1.107", "Ti -1.483 -0.527 -1.149", "O -0.117 -3.669 0.533", "O -2.244 -0.400 -2.587", "O 0.165 -1.779 -1.408", "O -1.340 0.014 2.047", "S -2.355 0.951 1.513", "O -2.666 0.470 0.073", "O -3.600 0.910 2.264", "O -1.807 2.314 1.402", "O 2.060 2.438 -1.824", "O -2.250 -2.306 -0.301", "O 3.297 1.641 0.520", "H 0.259 -2.525 -0.766", "H -0.189 2.588 0.963", "H 1.721 -0.012 1.924", "H -0.023 -4.627 0.408", "H 3.316 2.194 1.316", "H 1.049 -1.298 -1.422", "H -0.523 1.752 -1.450", "H 0.263 -3.476 1.406", "H 0.809 3.655 0.382", "H 1.444 2.538 -2.568", "H -1.612 -2.916 0.155", "H -3.056 -2.255 0.238", "H 2.757 -0.268 -2.190", "H 0.201 0.017 1.498"], "saddle 2": ["O 3.447 -0.502 0.210", "Ti 1.838 0.339 0.222", "O 1.451 -0.161 -1.865", "O 1.796 1.053 1.893", "O 0.629 -1.041 0.525", "Ti -2.138 -0.913 -0.751", "O -1.174 0.300 -1.883", "O -3.532 -1.200 -1.551", "O 0.309 1.793 -0.263", "O -2.506 0.376 0.701", "S -2.038 0.676 2.138", "O -1.080 1.797 2.052", "O -3.209 1.008 2.932", "O -1.355 -0.553 2.617", "O -2.311 -2.314 0.877", "O -0.756 -2.424 -1.287", "O 2.947 1.993 -0.730", "H -0.248 1.955 0.539", "H 1.939 0.359 -2.523", "H 0.963 1.394 2.274", "H -1.603 0.626 -2.689", "H -1.963 -1.903 1.709", "H -0.319 1.421 -0.939", "H 4.278 -0.246 -0.220", "H 0.482 -0.062 -2.080", "H 0.145 -1.044 1.376", "H -1.886 -3.182 0.787", "H -0.443 -2.404 -2.207", "H 0.014 -2.160 -0.718", "H 2.477 2.843 -0.739", "H 3.844 2.176 -0.406"], "the products' complex": ["O 3.631 -0.097 -1.013", "Ti 2.063 0.310 -0.191", "O 2.392 2.373 -0.969", "O 2.625 0.733 1.476", "O 1.303 -1.341 0.165", "Ti -2.279 -1.002 -0.483", "O -1.523 0.327 -1.624", "O -3.610 -1.698 -1.131", "O 0.226 1.351 0.269", "O -1.933 -1.653 1.370", "S -1.200 -1.097 2.603", "O -1.964 -1.465 3.786", "O 0.158 -1.663 2.603", "O -1.154 0.382 2.412", "O -3.177 0.599 0.627", "O -0.754 -2.283 -1.106", "O 1.074 0.142 -2.123", "H -0.207 1.035 1.104", "H 3.314 2.675 -0.959", "H 2.082 0.914 2.260", "H -2.042 0.741 -2.330", "H -2.573 0.820 1.378", "H -0.469 1.263 -0.424", "H 3.825 -0.119 -1.963", "H 1.875 3.064 -0.522", "H 0.973 -1.497 1.087", "H -3.330 1.423 0.137", "H 0.123 -1.988 -0.690", "H -0.866 -3.224 -0.892", "H 0.076 0.172 -2.078", "H 1.340 0.805 -2.779"]}, "run_times": ["search by a learned potential (OrbMol-v2) plus a model of solvation (31 atoms): 792 s on 32 vCPUs (AMD EPYC).", "convergence of saddles, with the descents to their ends, by B3LYP-D4 in C-PCM water, in PySCF, 15 runs (31 atoms): 866 to 4,670 s each on 16 vCPUs (AMD EPYC, Intel Xeon).", "relaxation of the lowest candidates by B3LYP-D4 in C-PCM water, in PySCF, 13 runs (31 atoms): 408 to 1,573 s each on 16 vCPUs (AMD EPYC, Intel Xeon).", "search by a learned potential (OrbMol-v2) plus a model of solvation, 7 runs (13 to 31 atoms): 126 to 1,979 s each on 16 vCPUs (AMD EPYC, Intel Xeon).", "vibrations by B3LYP-D4 in C-PCM water, in PySCF, 10 runs (31 atoms): 1,529 to 2,596 s each on 32 vCPUs (AMD EPYC, Intel Xeon).", "def2-TZVPD single points in PySCF, in four functionals in SMD water, and in ωB97M-V also in C-PCM and a vacuum, 18 runs (31 atoms): 1,608 to 3,300 s each on 8 vCPUs (AMD EPYC, Intel Xeon).", "relaxation of the lowest candidates by B3LYP-D4 in C-PCM water, in PySCF, 2 runs (13 to 15 atoms): 318 to 377 s each on 8 vCPUs (AMD EPYC, Intel Xeon).", "vibrations by B3LYP-D4 in C-PCM water, in PySCF, 4 runs (13 to 16 atoms): 167 to 313 s each on 16 vCPUs (AMD EPYC, Intel Xeon).", "relaxation of the lowest candidates by B3LYP-D4 in C-PCM water, in PySCF, 4 runs (7 to 16 atoms): 51 to 240 s each on 4 vCPUs (AMD EPYC).", "def2-TZVPD single points in PySCF, in four functionals in SMD water, and in ωB97M-V also in C-PCM and a vacuum, 6 runs (7 to 16 atoms): 83 to 500 s each on 4 vCPUs (AMD EPYC).", "search by a learned potential (OrbMol-v2) plus a model of solvation, 2 runs (7 to 9 atoms): 141 to 205 s each on 4 vCPUs (AMD EPYC, Intel Xeon).", "vibrations by B3LYP-D4 in C-PCM water, in PySCF, 2 runs (7 to 9 atoms): 86 to 149 s each on 4 vCPUs (AMD EPYC)."]}